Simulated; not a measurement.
{"material": "amorphous Al₅₂Si₃₅Ta₁₃ oxide", "nominal_atomic_percent": {"Al": 18.54, "O": 64.35, "Si": 12.48, "Ta": 4.63}, "how_its_cells_were_made": "The learned potential PET-MAD-S 1.6 cooled 6 melts of about 100 atoms (starting temperature 3500 to 4500 K) at 77 to 99 K/ps, with its pressure corrected to DFT's, to 45% of their starting temperature, and then to 300 K in a few ps. VASP, in r²SCAN+rVV10 without spin, then relaxed each glass's atoms and volume at 0 K. Springs kept the hot anions from pairing. So fast a quench leaves more disorder than a real glass has, and the composition may really crystallise or unmix.", "cells": 6, "density": {"method": "The volume that VASP's r²SCAN+rVV10 gave after the learned potential's quench.", "known_error": "It was 4% from the measured density (root mean square) in 45 oxide glasses and dense films.", "g_per_cm3": 3.51}, "thermal_conductivity": {"method": "Calculated by the harmonic theory of Allen and Feldman, in r²SCAN+rVV10 without spin, by our plane-wave PAW DFT code. That relaxed each cell's atoms again at its volume, to 0.003 eV/Å, and found its force constants by perturbation theory, at 500 eV and Γ. They were interpolated to 4×4×4 wavevectors, with the long-ranged forces of the Born charges. A mode's diffusivity sums its couplings to the others by the heat flux, and we gave that sum's delta function a Gaussian's standard deviation of 1.4 to 1.5 meV, which is four spacings of the lower half of the modes. The modes have Bose–Einstein statistics, and the structure is frozen at every temperature. Anharmonicity, the long free paths of sound waves, any electrons' heat and a film's interfaces are left out.", "known_error": "It usually reads low, and it failed its check on films. For about 55 bulk oxide glasses at room temperature, it gave a median 0.8 of the measured value, and 0.65 to 1.1 for eight in ten. About a quarter of those were measured as diffusivities, which we multiplied by our own heat capacities. For 19 oxide and nitride films the median was 0.8 too, but that range was 0.5 to 1.6, and it predicted the changes between one laboratory's films no better than assuming none. In–Zn and In–Ga–Zn oxides read 0.45 to 0.75, and no oxide of Hf or Zr could be checked. Other temperatures are nearly unchecked, and the cold values can be much lower still, as Si₃N₄'s was at 100 K.", "numerical_tests": "In tests on three to fourteen oxide cells each, other k-points, a higher cutoff or HSE06 moved the value at 300 K by under 2%. Twice the atoms moved Al₂O₃'s by 2%, and SiO₂'s by −1 ± 8%. VASP's force constants, with our own sum, agreed within 3% in two cells.", "at_300_k_w_per_m_k": 0.887, "its_standard_error_over_the_cells": 0.03, "by_cell_at_300_k_w_per_m_k": {"1": 0.842, "2": 0.841, "3": 0.922, "4": 0.792, "5": 0.944, "6": 0.981}, "thermal_diffusivity_at_300_k_mm2_per_s": 0.432, "by_temperature_w_per_m_k": {"100 K": 0.404, "150 K": 0.586, "200 K": 0.718, "250 K": 0.815, "300 K": 0.887, "400 K": 0.984, "500 K": 1.04, "600 K": 1.08}}, "minimum_thermal_conductivity": {"method": "Cahill and Pohl's formula, for comparison, with the speeds of sound from Voigt's averages of VASP's r²SCAN+rVV10 elastic constants. For those a learned potential proposed how the ions follow a strain.", "known_error": "For about 75 oxides and nitrides, the value at 300 K was a median 1.0 times the measured one, and 0.7 to 1.6 for eight in ten. Such cells' Young's moduli average about a fifth under the measured ones, so the speeds are probably a tenth low.", "longitudinal_and_transverse_speeds_km_per_s": [5.66, 3.22], "at_300_k_w_per_m_k": 1.1, "at_high_temperature_w_per_m_k": 1.2}, "thermodynamics": {"method": "Our harmonic sums over the same r²SCAN+rVV10 modes of our DFT code, at constant volume.", "known_error": "They weren't checked against measurements. They leave out anharmonicity, expansion, the glass transition and the configurational entropy.", "heat_capacity_j_per_g_k": {"100 K": 0.203, "150 K": 0.326, "200 K": 0.43, "250 K": 0.516, "300 K": 0.586, "400 K": 0.686, "500 K": 0.751, "600 K": 0.793}, "vibrational_entropy_at_300_k_j_per_k_and_mole_of_atoms": 14.9, "zero_point_energy_mev_per_atom": 93.0}, "vibrations": {"method": "Our sums over the same harmonic r²SCAN+rVV10 modes and Allen–Feldman diffusivities of our DFT code, with the cells pooled. A participation ratio is 1 where all atoms share a mode's energy equally.", "known_error": "They weren't checked against measurements. In four cells of various glasses, VASP's wavenumbers agreed within about 5 cm⁻¹ (root mean square). So small a cell describes the lowest band poorly, and overstates a localised mode's participation ratio.", "columns": ["per cent of the modes", "their mean diffusivity in mm²/s", "per cent of the conductivity at 300 K", "their mean participation ratio at Γ", "per cent of the infrared intensity at Γ, by the Born charges of every cell"], "by_wavenumber_per_cm": {"0 to 100": [5.6, 0.738, 14.9, 0.24, 0.3], "100 to 200": [12.1, 0.573, 24.1, 0.43, 1.4], "200 to 300": [14.1, 0.495, 22.5, 0.46, 3.7], "300 to 400": [13.4, 0.421, 16.3, 0.46, 7.3], "400 to 500": [11.3, 0.316, 9.0, 0.42, 9.2], "500 to 600": [9.1, 0.255, 4.9, 0.33, 9.2], "600 to 700": [7.9, 0.243, 3.3, 0.29, 10.4], "700 to 800": [7.4, 0.238, 2.4, 0.24, 15.8], "800 to 900": [5.4, 0.186, 1.1, 0.16, 10.9], "900 to 1000": [4.7, 0.173, 0.7, 0.13, 11.8], "1000 to 1100": [5.1, 0.186, 0.6, 0.13, 10.8], "1100 to 1200": [3.6, 0.213, 0.3, 0.09, 8.8], "1200 to 1300": [0.3, 0.073, 0.0, 0.02, 0.5]}}, "dielectric_response": {"method": "Perturbation theory in r²SCAN+rVV10 by our DFT code, on a shifted 2×2×2 mesh, with the ions' part from the harmonic modes at Γ. One soft mode can dominate that part in a cell, so these are medians over every cell.", "known_error": "These weren't themselves checked against measurements. In 356 oxide cells both constants were a median 2% above those of a method in VASP, whose static constant erred by about 25% against measured oxides. That one was 1.6 to 1.8 times too high for five of nine films with much La or Zr, and only 0.4 to 0.6 of the four highest measured constants, those of Nb₂O₅, SrTa₂O₆, LaLuO₃ and a bismuth borate.", "electronic_dielectric_constant": 2.74, "static_dielectric_constant": 7.52, "mean_born_charges_e": {"Al": 2.83, "O": -1.8, "Si": 3.28, "Ta": 4.91}}, "run_times": ["r²SCAN+rVV10 relaxation, perturbation theory with a field and Allen–Feldman sums in our DFT code, 6 runs (98 to 104 atoms): 373 to 512 s each on 16 vCPUs (AMD EPYC)."]}